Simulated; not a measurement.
{"formula": "CuPd2S4", "space_group": "Fd-3m", "property": "optical response and colour of a metal", "method": {"name": "r²SCAN", "program": "dft", "known_error": "In our tests on 21 metals, its reflectance near 633 nm missed the measured one by 4 percentage points in the median, but by 19 to 28 in copper, TiN and AuAl₂, and in an earlier test by 38 in VN."}, "notes": ["The spectrum is that of independent particles, without local fields or spin–orbit coupling. The free electrons' damping isn't calculated, but taken as 0.1 eV. The transitions between bands are smeared by 0.1 eV, and their lifetimes, which would smooth peaks and dips, are left out.", "A reflectance is a flat surface's at normal incidence, and the colour is that of its mirror reflection in daylight. They and ε are means over polarisations. The film is free-standing and has that mean ε, and the sunlight is AM1.5G. The sphere is far smaller than the wavelength, and a value for a range is a mean over photon energy. The dip is the lowest clear local minimum from 390 to 750 nm, and its place is only rough.", "The lowest plasmon is taken as the first energy at which ε₁ rises through zero with an ε₂ under 2, or under 5 if that zero is sharp. The strongest peak of energy loss can lie far higher. Over 8 eV ε₁ often grazes zero, so the plasmon can be many eV wide, and another zero could have counted. Its energy hasn't been tested against measurement."], "caution": "The crystal's structure or ground state is in some doubt; see the notes after the results.", "values": {"unscreened_plasma_energy_of_free_electrons_eV": 3.09, "lowest_plasmon_eV": 20.55, "interband_onset_eV": null, "reflectance_percent": {"450 nm": 47, "550 nm": 60, "633 nm": 55, "650 nm": 54}, "permittivity_at_633_nm": {"ε1": 4.4, "ε2": 26}, "dip_in_reflectance": {"wavelength_nm": 420, "reflectance_percent": 45}, "interband_ε2": {"0.5 eV": 28, "0.75 eV": 8.8, "1 eV": 9.6, "1.25 eV": 14, "1.5 eV": 21, "2 eV": 26, "3 eV": 11, "5 eV": 4.9}, "colour_CIELAB": {"L*": 81, "a*": -8, "b*": 10, "C*": 13}, "sunlight_absorbed_by_an_opaque_piece_percent": 48, "daylight_through_a_10_nm_film_percent": 21, "absorption_of_a_small_sphere_in_water_um2_per_um3": {"400 to 700 nm": 19, "700 to 1350 nm": 4.7}, "mean_interband_ε2_from_800_to_2500_nm": 14}, "structure": {"origin_choice": 2, "cell": {"a": 9.942}, "sites": [["Cu", "8a", 0.125, 0.125, 0.125], ["Pd", "16d", 0.5, 0.5, 0.5], ["S", "32e", 0.2571, 0.2571, 0.2571]], "relaxed_in": "r²SCAN", "starting_structure": "a calculated one from the Open Quantum Materials Database"}, "ground_state": {"method": "r²SCAN", "program": "dft", "energy_above_hull_meV_per_atom": 44, "magnetic_order": "none"}, "notes_on_the_results": {"notes": ["The mean ε₁ first rises through zero at 0.86 eV, but with an ε₂ of 8.0 that is too damped to count as a plasmon. The lowest zero that is sharp, or has little loss, is the plasmon at 20.55 eV.", "Up to 8 eV, the mean ε₂ of the transitions between bands has local peaks of 26 at 2.0 eV, 5.0 at 4.9 eV and 5.1 at 7.0 eV. It is already over 1 at 0.3 eV, the lowest energy that is looked at, so no onset is given. A clear window, in which it stays under 1 just above the plasmon, is looked for only where the plasmon lies under 5 eV.", "Between 0.5 and 5 eV, a small sphere of it in water absorbs with its most prominent peak at 3.96 eV, where its cross-section for each volume is 82 μm² per μm³ and ε is −1.3 + 4.0i. The sphere's plasmon needs ε₁ near −3.5 and a small ε₂.", "The remaining notes are on the crystal's structure and ground state.", "Another structure of this formula, one built by analogy with a form of CuPt₂S₄, in space group Cmmm, lies 10 meV per atom below the crystal."]}, "run_times": {"this_property": ["r²SCAN single point with independent-particle optics (14 atoms, 6×6×6 k-mesh, 175 bands, k·p interpolation between the k-points): 73 s on 4 vCPUs (Intel Xeon)."]}}